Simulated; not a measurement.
{"formula": "SrRuSbO6", "space_group": "P312", "property": "electric field gradients and quadrupole couplings", "method": {"name": "r²SCAN", "program": "dft", "known_error": "In our tests on 74 crystals, none a known magnet or with a U, 83 quadrupole couplings lay typically 10% from the measured ones, but small ones can be far off, and in four salts with nearly degenerate d orbitals Fe's Mössbauer splittings were mostly 1.6 to 3 times too large."}, "notes": ["The gradients are for atoms at rest. Vzz is the tensor's principal value of largest size. A coupling is the size of eQVzz/h, for the isotope's tabulated quadrupole moment Q (Stone, IAEA, INDC(NDS)-0833, 2021).", "Spin–orbit coupling is left out, which can move the gradients at and beside Sb. In our tests it moved some heavy elements' by next to nothing, and Bi's in Bi₂Se₃ by over half.", "The gradients are those of the magnetic state, whose order, uneven filling of the orbitals or slight distortion can give a site a gradient or an asymmetry that the structure's symmetry forbids. Where it makes a site's atoms differ, the largest is given. An NQR line leaves out the hyperfine field of that order, which would split it.", "The remaining notes are on the crystal's structure and ground state.", "The magnetic orders were compared without spin–orbit coupling, which is strong on Ru, and can change which is lowest.", "r²SCAN can choose the wrong magnetic order, or give one to a crystal that really has none."], "caution": "Some of these results are doubtful; see the notes after them.", "values": {"sites": {"Sr": {"Vzz_1e21_V_per_m2": -4.21, "asymmetry": 0.01, "isotope": "87Sr", "quadrupole_coupling_size_MHz": 31.0, "highest_NQR_line_MHz": 5.17}, "Ru": {"Vzz_1e21_V_per_m2": 1.79, "asymmetry": 0.22, "isotope": "101Ru", "quadrupole_coupling_size_MHz": 19.9, "highest_NQR_line_MHz": 5.92}, "Sb": {"Vzz_1e21_V_per_m2": 4.4, "asymmetry": 0.07, "Vzz_axis": "along c", "isotope": "121Sb", "quadrupole_coupling_size_MHz": 57.8, "highest_NQR_line_MHz": 17.3}, "O": {"Vzz_1e21_V_per_m2": 6.62, "asymmetry": 0.96, "isotope": "17O", "quadrupole_coupling_size_MHz": 4.1, "highest_NQR_line_MHz": 1.09}}}, "structure": {"cell": {"a": 5.244, "c": 5.373}, "sites": [["Sr", "1a", 0, 0, 0], ["Ru", "1d", "1/3", "2/3", 0.5], ["Sb", "1f", "2/3", "1/3", 0.5], ["O", "6l", 0.0053, 0.3781, 0.7024]], "relaxed_in": "r²SCAN", "starting_structure": "a calculated one from the Alexandria database"}, "ground_state": {"method": "r²SCAN", "program": "dft", "energy_above_hull_meV_per_atom": 22, "magnetic_order": "antiferromagnetic"}, "notes_on_the_results": {"notes": ["By Löwdin's projections, Sb's p orbital along the axis of Vzz holds 0.56 electrons, and the two across it 0.59 each on average. These counts move charge from anions to cations, so they compare only between sites with like neighbours, and to about 0.03 electron. In our tests an imbalance of under 0.2 electron followed the gradient poorly.", "Where the asymmetry is near 1, Vzz's sign and axis say little.", "The remaining notes are on the crystal's structure and ground state.", "A non-collinear magnetic order, of which none was calculated, is likely to be lower.", "Without a U, the gap in r²SCAN of a compound with moments on an open d shell can be several times too narrow."]}, "run_times": {"this_property": ["r²SCAN single point with electric field gradients (18 atoms, 144 k-points, spin-polarised): 22 s on 16 vCPUs (AMD EPYC).", "r²SCAN single point (18 atoms, 144 k-points, spin-polarised): 28 s on 16 vCPUs (AMD EPYC).", "Together these used 13 vCPU-minutes."]}}